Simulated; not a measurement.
{"formula": "Bi2Fe4O9", "space_group": "Pbam", "property": "core-level binding energy in X-ray photoemission", "of": {"line": "Bi 4f7/2"}, "method": {"name": "r²SCAN+U (U = 2.5 eV on Fe) without the valence electrons' spin–orbit coupling, with a core electron taken out of one atom in a supercell of 60 atoms, and the valence electrons relaxed (ΔSCF)", "program": "dft", "known_error": "We have set no line with a U against a measurement. Without one, r²SCAN's own energies in crystals with a gap were usually too high, by up to 1.3 eV for a 1s line and 3.8 for others."}, "notes": ["The spins were started in the crystal's antiferromagnetic order.", "Counted from the valence band's top, an energy tells as much of that top as of the atom's charge, and a spectrum that is counted from the Fermi level would lie higher.", "The energies are the calculation's own, with no measured line to set their scale. In the supercell, the DFT code's search for a lower state of the electrons was off. Satellites, vibrations and surfaces are left out.", "The remaining notes are on the crystal's structure and ground state.", "A non-collinear magnetic order, of which none was calculated, may be lower.", "In our tests on oxides, the gap in r²SCAN with a U missed measured ones by 0.5 eV on average, and was about as often too wide as too narrow.", "r²SCAN+U can choose the wrong magnetic order, or give one to a crystal that really has none."], "caution": "The crystal's structure or ground state is in some doubt; see the notes after the results.", "structure": {"cell": {"a": 8.036, "b": 8.462, "c": 6.036}, "sites": [["Bi", "4g", 0.1796, 0.3245, 0], ["Fe", "4e", 0, 0, 0.2592], ["Fe", "4h", 0.1474, 0.6638, 0.5], ["O", "2d", 0, 0.5, 0.5], ["O", "4g", 0.1503, 0.0692, 0], ["O", "4h", 0.134, 0.0931, 0.5], ["O", "8i", 0.1304, 0.7938, 0.2415]], "relaxed_in": "r²SCAN+U (U = 2.5 eV on Fe)", "starting_structure": "a measured one from the Crystallography Open Database"}, "values": {"binding_energy_from_the_valence_band_top_eV": 157.18, "counted_from": "the valence band's top"}, "ground_state": {"method": "r²SCAN+U", "program": "dft", "energy_above_hull_meV_per_atom": 0, "magnetic_order": "antiferromagnetic"}, "notes_on_the_results": {"notes": ["The same calculation in plain r²SCAN gives 157.55 eV.", "The hole leaves the supercell charged. The DFT code adds 0.34 eV for its periodic images, with the electrons' permittivity of 6.0 to 6.6 that it gives in PBEsol+U.", "The remaining notes are on the crystal's structure and ground state.", "In its magnetic order, a distortion shifts atoms by up to 0.01 Å, which is averaged out in the structure that is given."]}, "run_times": {"this_property": ["r²SCAN+U single point (60 atoms, 6 k-points, spin-polarised): 53 s on 4 vCPUs (AMD EPYC).", "PBEsol+U DFPT permittivity and Born charges with their ground state (60 atoms, 24 k-points, 96-point k-mesh for the field's response in a reduced basis, spin-polarised): 29 min on 32 vCPUs (AMD EPYC).", "pydefect, image-charge correction: 2 s on 4 vCPUs (AMD EPYC).", "r²SCAN+U ΔSCF core-level binding energy from a ground state and a core-hole run (60 atoms, 6 k-points, spin-polarised): 1.9 min on 16 vCPUs (AMD EPYC).", "r²SCAN single point (60 atoms, 6 k-points, spin-polarised): 56 s on 4 vCPUs (AMD EPYC).", "r²SCAN ΔSCF core-level binding energy from a ground state and a core-hole run (60 atoms, 6 k-points, spin-polarised): 82 s on 16 vCPUs (AMD EPYC).", "Together these used 16 vCPU-hours."]}}